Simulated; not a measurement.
{"formula": "Ti4Co3Zn", "space_group": "Pmmm", "property": "magnetic moments under pressure", "method": {"name": "r²SCAN, from cells of slightly less and more volume with the shape and atoms relaxed, at 0 K", "program": "dft", "known_error": "In our tests of r²SCAN on three strongly magnetic metals, the net moment's fall with pressure was within 12% of the measured one in two of them, but three times too small in YFe₂, and in 29 crystals whose d ln m/d ln V was 1 or more, another meta-GGA found no magnetic order in half, and typically differed by a factor of two in the rest."}, "notes": ["The remaining notes are on the crystal's structure and ground state.", "r²SCAN puts the magnetic metals Cr, Fe and Co too low in energy beside many of their compounds, so one that has been made can seem unstable, most of all where that element is among its competing phases.", "r²SCAN can give a metal moments that are too large, or that the real one lacks, and can choose the wrong order."], "caution": "The crystal's structure or ground state is in some doubt; see the notes after the results.", "values": {"log_moment_slope_with_log_volume": 2.09, "hydrostatic_bulk_modulus_GPa": 147}, "structure": {"cell": {"a": 3.024, "b": 4.293, "c": 8.527}, "sites": [["Ti", "1a", 0, 0, 0], ["Ti", "1c", 0, 0, 0.5], ["Ti", "2r", 0, 0.5, 0.2413], ["Co", "1f", 0.5, 0.5, 0], ["Co", "2s", 0.5, 0, 0.2512], ["Zn", "1h", 0.5, 0.5, 0.5]], "relaxed_in": "r²SCAN", "starting_structure": "a calculated one from the Alexandria database"}, "ground_state": {"method": "r²SCAN", "program": "dft", "energy_above_hull_meV_per_atom": 37, "magnetic_order": "ferromagnetic", "kind_of_order_is_decided_in_this_method": false}, "notes_on_the_results": {"notes": ["With 2% less and more volume (steps of 0.02 in ln V), and the shape and atoms relaxed, in the same magnetic order, the pressure changes by +3.08 and −2.81 GPa, which is a bulk modulus of 147 GPa. Each 1% of volume changes a by 0.35%, b by 0.33% and c by 0.33%.", "The integral of the spin density's size, which is 0.78 μB per atom, changes by −4.16% when squeezed and by +4.20% when stretched, so d ln m/d ln V is 2.09. The net moment changes by +0.002 and −0.006 μB per formula unit.", "The remaining notes are on the crystal's structure and ground state.", "The magnetic order is undecided, since the lowest states are too close to rank with confidence."]}, "run_times": {"this_property": ["r²SCAN relaxation in a fixed cell, 8 runs (8 atoms, 800 k-points, spin-polarised): from 22 s (3 steps) to 50 s (4 steps) on 16 vCPUs, summing to 3.9 min."]}}